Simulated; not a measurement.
{"formula": "BaY2Pt9", "space_group": "R-3m", "property": "optical response and colour of a metal", "method": {"name": "r²SCAN", "program": "dft", "known_error": "In our tests on 21 metals, its reflectance near 633 nm missed the measured one by 4 percentage points in the median, but by 19 to 28 in copper, TiN and AuAl₂, and in an earlier test by 38 in VN."}, "notes": ["The spectrum is that of independent particles, without local fields or spin–orbit coupling. The free electrons' damping isn't calculated, but taken as 0.1 eV. The transitions between bands are smeared by 0.1 eV, and their lifetimes, which would smooth peaks and dips, are left out.", "A reflectance is a flat surface's at normal incidence, and the colour is that of its mirror reflection in daylight. They and ε are means over polarisations. The film is free-standing and has that mean ε, and the sunlight is AM1.5G. The sphere is far smaller than the wavelength, and a value for a range is a mean over photon energy.", "The lowest plasmon is taken as the first energy at which ε₁ rises through zero with an ε₂ under 2, or under 5 if that zero is sharp."], "values": {"unscreened_plasma_energy_of_free_electrons_eV": 3.5, "least_unscreened_plasma_energy_over_polarisations_eV": 2.73, "polarisation_of_plasmon_and_onset": "across c", "lowest_plasmon_eV": null, "interband_onset_eV": null, "reflectance_percent": {"450 nm": 55, "550 nm": 60, "633 nm": 61, "650 nm": 61}, "permittivity_at_633_nm": {"ε1": -4.8, "ε2": 26}, "interband_ε2": {"0.5 eV": 61, "0.75 eV": 50, "1 eV": 37, "1.25 eV": 37, "1.5 eV": 34, "2 eV": 25, "3 eV": 15, "5 eV": 5.7}, "plasmonic_quality_−ε1/ε2_at_633_nm": 0.18, "colour_CIELAB": {"L*": 82, "a*": -1, "b*": 5, "C*": 5}, "sunlight_absorbed_by_an_opaque_piece_percent": 38, "daylight_through_a_10_nm_film_percent": 19, "width_of_hyperbolic_range_eV": 0.0, "absorption_of_a_small_sphere_in_water_um2_per_um3": {"400 to 700 nm": 14, "700 to 1350 nm": 4.4}, "mean_interband_ε2_from_800_to_2500_nm": 42}, "structure": {"cell": {"a": 5.475, "c": 26.256}, "sites": [["Ba", "3a", 0, 0, 0], ["Y", "6c", 0, 0, 0.1407], ["Pt", "3b", 0, 0, 0.5], ["Pt", "6c", 0, 0, 0.3321], ["Pt", "18h", 0.1641, 0.8359, 0.2469]], "relaxed_in": "r²SCAN", "starting_structure": "a calculated one from the Alexandria database"}, "ground_state": {"method": "r²SCAN", "program": "dft", "energy_above_hull_meV_per_atom": 37, "magnetic_order": "none"}, "notes_on_the_results": {"notes": ["The free electrons' plasma energy is 3.50 eV (3.8 across c and 2.7 along c). The plasmon is given for light polarised across c, where the crystal conducts best. That polarisation's ε₁ first rises through zero at 1.40 eV, but with an ε₂ of 26 that is too damped to count as a plasmon. That polarisation has no plasmon up to 24 eV.", "For light polarised across c, the ε₂ of the transitions between bands is already over 1 at 0.3 eV, the lowest energy that is looked at, so no onset is given.", "At 633 nm, by axis, ε is 1.3 + 25i across c and −17 + 29i along c. Depending on the polarisation, it reflects 56% across c and 71% along c, a contrast of 15 points.", "The absorption of a small sphere of it in water has no strong, clear peak between 0.5 and 5 eV, but rises to 84 μm² per μm³ by 5 eV. The sphere's plasmon needs ε₁ near −3.5 and a small ε₂.", "From 0.45 eV to 1.39 eV, ε₁ is negative for one polarisation and positive for another, and that is the widest of several such stretches. But to count as hyperbolic it has to be larger in size than ε₂ in both, and no such range is 0.05 eV wide. Within that stretch it comes nearest at 0.68 eV, where ε is −21 + 54i across c and 22 + 59i along c."]}, "run_times": {"this_property": ["r²SCAN single point with independent-particle optics (12 atoms, 256 k-points, 224 bands, k·p interpolation between the k-points): 3.2 min on 4 vCPUs (Intel Xeon)."]}}